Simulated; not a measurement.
{"formula": "V5W4Al", "space_group": "P4/mmm", "property": "electric field gradients and quadrupole couplings", "method": {"name": "r²SCAN", "program": "dft", "known_error": "In our tests on 74 crystals, none a known magnet or with a U, 83 quadrupole couplings lay typically 10% from the measured ones, but small ones can be far off, and in four salts with nearly degenerate d orbitals Fe's Mössbauer splittings were mostly 1.6 to 3 times too large."}, "notes": ["The gradients are for atoms at rest. Vzz is the tensor's principal value of largest size. A coupling is the size of eQVzz/h, for the isotope's tabulated quadrupole moment Q (Stone, IAEA, INDC(NDS)-0833, 2021). A site's number counts its element's sites in the structure's order.", "Spin–orbit coupling is left out, which can move the gradients at and beside W. In our tests it moved some heavy elements' by next to nothing, and Bi's in Bi₂Se₃ by over half.", "We haven't compared a gradient at W1 and W2 with measurement, so the known error doesn't cover it.", "The gradients are those of the magnetic state, whose order, uneven filling of the orbitals or slight distortion can give a site a gradient or an asymmetry that the structure's symmetry forbids. Where it makes a site's atoms differ, the largest is given. An NQR line leaves out the hyperfine field of that order, which would split it."], "caution": "The crystal's structure or ground state is in some doubt; see the notes after the results.", "structure": {"cell": {"a": 3.101, "c": 15.024}, "sites": [["V", "1a", 0, 0, 0], ["V", "2g", 0, 0, 0.2017], ["V", "2g", 0, 0, 0.3983], ["W", "2h", 0.5, 0.5, 0.1014], ["W", "2h", 0.5, 0.5, 0.3051], ["Al", "1d", 0.5, 0.5, 0.5]], "relaxed_in": "r²SCAN", "starting_structure": "a calculated one from the Alexandria database"}, "values": {"sites": {"V1": {"Vzz_1e21_V_per_m2": -0.14, "asymmetry": 0.0, "isotope": "51V", "quadrupole_coupling_size_MHz": 0.176, "highest_NQR_line_MHz": 0.038}, "V2": {"Vzz_1e21_V_per_m2": -0.4, "asymmetry": 0.0, "isotope": "51V", "quadrupole_coupling_size_MHz": 0.499, "highest_NQR_line_MHz": 0.107}, "V3": {"Vzz_1e21_V_per_m2": 0.12, "asymmetry": 0.0, "isotope": "51V", "quadrupole_coupling_size_MHz": 0.155, "highest_NQR_line_MHz": 0.033}, "W1": {"Vzz_1e21_V_per_m2": -3.06, "asymmetry": 0.0}, "W2": {"Vzz_1e21_V_per_m2": 4.72, "asymmetry": 0.0}, "Al": {"Vzz_1e21_V_per_m2": -1.12, "asymmetry": 0.0, "Vzz_axis": "along c (towards a neighbouring W)", "isotope": "27Al", "quadrupole_coupling_size_MHz": 3.98, "highest_NQR_line_MHz": 1.19}}}, "ground_state": {"method": "r²SCAN", "program": "dft", "energy_above_hull_meV_per_atom": 51, "magnetic_order": "antiferromagnetic"}, "notes_on_the_results": {"notes": ["By Löwdin's projections, Al's p orbital along the axis of Vzz holds 0.95 electrons, and the two across it 0.85 each on average. These counts move charge from anions to cations, so they compare only between sites with like neighbours, and to about 0.03 electron. In our tests an imbalance of under 0.2 electron followed the gradient poorly.", "At V1, V2, V3, W1 and W2, a coarser mesh of k-points may change the gradient by up to a quarter, or by 0.04 × 10²¹ V/m² where it is small.", "The remaining notes are on the crystal's structure and ground state.", "DFT often gives a metal weak moments that the real one lacks, so this one's may not be real."]}, "run_times": {"this_property": ["r²SCAN single point with electric field gradients, 2 runs (10 atoms, spin-polarised): 91 s (1,200 k-points) and 1.9 min (2,704 k-points) on 16 vCPUs (AMD EPYC).", "r²SCAN single point (10 atoms, 676 k-points, spin-polarised): 50 s on 16 vCPUs (AMD EPYC).", "Together these used 69 vCPU-minutes."]}}